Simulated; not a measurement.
{"formula": "AgHg2InSe4", "space_group": "I-42m", "property": "surface energy and work function", "of": {"face": "(0 0 1)", "termination": "half a plane of Hg, with 2 Se at 1.55 Å beneath it as cut"}, "method": {"name": "r²SCAN+rVV10 on a slab", "program": "dft", "known_error": "In our r²SCAN tests, work functions were 0.2 eV too low on average and up to 0.7 (37 faces of 16 crystals), and five elements' mean surface energies within 21% of measurement; compounds' are untested."}, "notes": ["The surface stress is rough: in our test on one face of a metal, it went from 0.8 to 1.9 N/m with the mesh and the thickness.", "The cut leaves half of one plane on each side, and a face that ends in a whole plane can have very different values.", "The cut breaks 10.6 Hg–Se (2.67 Å) bonds per nm², for the two new faces together.", "The slab is bare and stoichiometric. A learned potential (PET-OMat) chose its cut and starting positions, from which r²SCAN+rVV10 relaxed it. A reconstruction may have been missed, and no other thickness was tried.", "The values leave out spin–orbit coupling.", "The remaining notes are on the crystal's structure and ground state.", "r²SCAN+rVV10 puts Cu's and Ag's filled d levels too high, so such a compound's gap is typically 0.6 to 1.1 eV too narrow, and can close."], "caution": "Some of these results are doubtful; see the notes after them.", "values": {"surface_energy_J_per_m2": 0.24, "work_function_eV": null, "tensile_surface_stress_averaged_over_directions_N_per_m": 0.3, "outer_atoms_move_out_from_slab_middle_A": {"Hg": -1.35}}, "structure": {"cell": {"a": 6.132, "c": 12.042}, "sites": [["Ag", "2a", 0, 0, 0], ["Hg", "4d", 0, 0.5, 0.25], ["In", "2b", 0, 0, 0.5], ["Se", "8i", 0.2482, 0.2482, 0.3787]], "relaxed_in": "r²SCAN+rVV10", "starting_structure": "a calculated one from the Alexandria database", "slab": {"atoms": 24, "thickness_A": 18.1, "surface_cell": {"a": 6.13, "b": 6.13, "gamma": 90.0}}}, "ground_state": {"method": "r²SCAN+rVV10", "program": "dft", "energy_above_hull_meV_per_atom": 13, "magnetic_order": "none"}, "notes_on_the_results": {"notes": ["The crystal has next to no gap, but the slab has one of 0.82 eV, and its Fermi level is taken at the middle of that. So its levels are unreliable, and aren't given as values.", "Relaxing moves Hg atoms by up to 1.4 Å, so the values are of a face that has rearranged, and may no longer end as it was cut.", "The atoms of so soft a crystal can stay where the learned potential left them, with forces under the limit, so the outer atoms' moves are unsure."]}, "run_times": {"this_property": ["The learned potential PET-OMat, first guess at the structure, which DFT may not use (8 atoms): 8 s on 4 vCPUs (Intel Xeon).", "The learned potential PET-OMat, screening and relaxations of candidate slabs, 3 runs (at most 112 atoms): from 30 s (1 face) to 5.0 min (13 faces) on 16 vCPUs, summing to 7.0 min.", "r²SCAN+rVV10 relaxation in a fixed cell, 4 runs (cell with vacuum): from 40 s (24 atoms, 36 k-points, 5 steps) to 3.5 min (48 atoms, 18 k-points, 9 steps) on 16 vCPUs (AMD EPYC), summing to 6.5 min.", "r²SCAN+rVV10 single point, 7 runs: from 34 s (8 atoms, 891 k-points) to 1.8 min (48 atoms, 36 k-points, cell with vacuum) on 16 vCPUs, summing to 7.0 min.", "r²SCAN+rVV10 single point with band energies, 3 runs (24 atoms, cell with vacuum): from 54 s (64 k-points, bands at 13 k-points) to 2.1 min (64 k-points, bands at 20 k-points) on 16 vCPUs (AMD EPYC), summing to 4.1 min.", "Together these used 6.6 vCPU-hours.", "These runs were for 4 cuts of its faces together."]}}